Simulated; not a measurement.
{"formula": "C16H18O3", "space_group": "P2_1", "property": "relaxed structure and formation energy", "method": {"name": "r²SCAN+rVV10", "program": "dft", "known_error": "On molecular and organic crystals with hydrogen in our tests, none with a Hubbard U, it put 14 formation energies 0.1 eV per atom below their measured enthalpies, and made volumes 5% too small, on average. Its competing phases and elements may have used any of our builds. Put on one zero, their energies agreed within 0.13 meV per atom in nine of ten, but about one magnetic run in fifty ended in another state."}, "notes": ["The hull is built from a list of measured and predicted phases of these elements, in the same method. Most of those were relaxed by a learned potential and then loosely by DFT, which in a few left the potential's cell as it was.", "The formation energy leaves out zero-point energy, which matters with so much hydrogen.", "The cohesive energy is relative to free atoms, and not to free molecules.", "An organic compound can lie far above the hull and still keep, since its bonds change only over high barriers.", "The groups are judged by their atoms' distances, and leave out bonds to metals.", "A label such as C1 counts that element's sites, in the structure's order.", "The formation energy is relative to graphite, H₂ molecules and O₂ molecules.", "Our list of phases has no other structure of this formula, so none was compared.", "In a crystal of molecules, the gap in r²SCAN+rVV10 was typically 35 to 45% narrower than by G₀W₀ in our tests."], "structure": {"cell": {"a": 8.648, "b": 5.01, "c": 14.232, "beta": 104.68}, "sites": [["C", "2a", 0.0095, 0, 0.1743], ["C", "2a", 0.0285, 0.1694, 0.706], ["C", "2a", 0.058, 0.6496, 0.9142], ["C", "2a", 0.0828, 0.2999, 0.7949], ["C", "2a", 0.1244, 0.9596, 0.6705], ["C", "2a", 0.1237, 0.7423, 0.3512], ["C", "2a", 0.1631, 0.0684, 0.2303], ["C", "2a", 0.1919, 0.5713, 0.9783], ["C", "2a", 0.191, 0.4374, 0.5093], ["C", "2a", 0.2149, 0.9377, 0.3191], ["C", "2a", 0.2219, 0.6524, 0.4439], ["C", "2a", 0.2523, 0.2545, 0.8558], ["C", "2a", 0.2709, 0.3156, 0.964], ["C", "2a", 0.3584, 0.7973, 0.4599], ["C", "2a", 0.3666, 0.4247, 0.8144], ["C", "2a", 0.3865, 0.3677, 0.2514], ["H", "2a", -0.0042, 0.8284, 0.9269], ["H", "2a", 0.091, 0.7589, 0.6887], ["H", "2a", 0.1054, 0.9689, 0.592], ["H", "2a", 0.0932, 0.4862, 0.5422], ["H", "2a", 0.1602, 0.2499, 0.4697], ["H", "2a", 0.2143, 0.1532, 0.9955], ["H", "2a", 0.2523, 0.9811, 0.7022], ["H", "2a", 0.241, 0.6829, 0.0446], ["H", "2a", 0.2832, 0.044, 0.8517], ["H", "2a", 0.2976, 0.4028, 0.5683], ["H", "2a", 0.3602, 0.4686, 0.3134], ["H", "2a", 0.3432, 0.6363, 0.8225], ["H", "2a", 0.3495, 0.3839, 0.7371], ["H", "2a", 0.4253, 0.5108, 0.2047], ["H", "2a", 0.4646, 0.7993, 0.5193], ["H", "2a", 0.4799, 0.2196, 0.2766], ["H", "2a", 0.4915, 0.3879, 0.8516], ["H", "2a", 0.4839, 0.1571, 0.0085], ["O", "2a", 0.2456, 0.2487, 0.1916], ["O", "2a", 0.3593, 0.971, 0.3857], ["O", "2a", 0.4357, 0.3306, 0.0158]], "relaxed_in": "r²SCAN+rVV10", "before_relaxation": {"source": "a measured one from the Crystallography Open Database", "space_group": "P2_1", "cell": {"a": 8.753, "b": 5.138, "c": 14.461, "beta": 104.92}, "sites": [["C", "2a", 0.0081, 0, 0.1761], ["C", "2a", 0.0273, 0.1813, 0.7044], ["C", "2a", 0.0599, 0.6432, 0.9129], ["C", "2a", 0.0833, 0.3073, 0.7921], ["C", "2a", 0.1205, 0.9736, 0.6688], ["C", "2a", 0.1243, 0.7527, 0.3511], ["C", "2a", 0.1609, 0.064, 0.2299], ["C", "2a", 0.1917, 0.564, 0.975], ["C", "2a", 0.1956, 0.4587, 0.5094], ["C", "2a", 0.2135, 0.9399, 0.318], ["C", "2a", 0.2245, 0.6656, 0.4428], ["C", "2a", 0.2521, 0.261, 0.8521], ["C", "2a", 0.2696, 0.3142, 0.9592], ["C", "2a", 0.3588, 0.804, 0.4563], ["C", "2a", 0.3658, 0.4297, 0.8126], ["C", "2a", 0.3752, 0.3709, 0.2473], ["H", "2a", 0.0096, 0.7928, 0.9261], ["H", "2a", 0.0884, 0.805, 0.6853], ["H", "2a", 0.101, 0.9866, 0.6005], ["H", "2a", 0.1044, 0.5037, 0.5313], ["H", "2a", 0.1777, 0.2951, 0.4763], ["H", "2a", 0.22, 0.1711, 0.9856], ["H", "2a", 0.2313, 0.9975, 0.6978], ["H", "2a", 0.2359, 0.6646, 0.0287], ["H", "2a", 0.2785, 0.078, 0.845], ["H", "2a", 0.2861, 0.4447, 0.5632], ["H", "2a", 0.3431, 0.4565, 0.2983], ["H", "2a", 0.3465, 0.6102, 0.8225], ["H", "2a", 0.3491, 0.397, 0.7454], ["H", "2a", 0.4108, 0.4983, 0.209], ["H", "2a", 0.4433, 0.7873, 0.5102], ["H", "2a", 0.4596, 0.2518, 0.2738], ["H", "2a", 0.4729, 0.3872, 0.8452], ["H", "2a", 0.4752, 0.1869, 0.0092], ["O", "2a", 0.2449, 0.2318, 0.1895], ["O", "2a", 0.3591, 0.9728, 0.3824], ["O", "2a", 0.4331, 0.3288, 0.0109]]}}, "values": {"formation_energy_eV_per_atom": -0.181, "energy_above_hull_meV_per_atom": 183, "cohesive_energy_eV_per_atom": 4.88, "band_gap_eV": 2.69, "gap_is_direct": false, "least_direct_gap_eV": 2.74, "density_g_per_cm3": 1.44, "volume_Å3_per_atom": 8.06, "magnetic_order": "none", "covalent_groups_of_non_metals_per_formula_unit": {"C16H18O3": 1}, "dimensions_of_bonding": 0, "is_polar": true, "nearest_neighbours_Å": {"H–O": 0.98, "C–H": 1.08, "C–C": 1.34, "C–O": 1.35}, "neighbours": {"C1, C2, C4, C6 and C11": "3 C at 1.36 to 1.52 Å", "C3 and C8": "1 H at 1.08 to 1.09 Å and 2 C at 1.34 to 1.49 Å (C–C–C 120 to 122°)", "C5, C9 and C15": "3 H at 1.09 Å and 1 C at 1.49 to 1.53 Å", "C7 and C10": "1 O at 1.35 to 1.37 Å and 2 C at 1.39 to 1.41 Å", "C12": "1 H at 1.09 Å and 3 C (1 at 1.52, 1 at 1.53 and 1 at 1.54 Å)", "C13": "1 H at 1.10 Å, 1 O at 1.43 Å and 2 C at 1.49 and 1.54 Å", "C14": "1 H at 1.08 Å, 1 C at 1.36 Å and 1 O at 1.37 Å (C–C–O 113°)", "C16": "3 H at 1.09 Å and 1 O at 1.43 Å", "H1, H2, H3, H4, H5, H6, H7, H8, H9, H10, H11, H12, H13, H14, H15, H16 and H17": "1 C at 1.08 to 1.10 Å", "H18": "1 O at 0.98 Å, facing 1 O at 1.84 Å (O–H···O 175°)", "O1 and O2": "2 C at 1.35 to 1.43 Å (106 to 120° apart)", "O3": "1 H at 0.98 Å and 1 C at 1.43 Å"}, "lowest_mixture_of_other_formulas": [{"formula": "CH4", "space_group": "I-43m", "share_of_atoms": 0.405, "formation_energy_eV_per_atom": -0.258, "structure_is_from": "the Materials Project"}, {"formula": "C", "share_of_atoms": 0.351}, {"formula": "H2O", "space_group": "R-3", "share_of_atoms": 0.243, "formation_energy_eV_per_atom": -1.067, "structure_is_from": "the Materials Project"}], "energy_above_that_mixture_meV_per_atom": 183}, "measured": ["Measured at 107 K: a = 8.753 Å, b = 5.138 Å, c = 14.461 Å and β = 104.92° (Liu et al., Journal of Natural Products, 2020; COD 1557188). The relaxed volume is 5.1% smaller. In the measured cell, the relaxed fractional coordinates put every atom but H within 0.11 Å of its measured place, and every H within 0.27 Å. A measured place of H is often rough, above all where it was found with X-rays, which hardly see H and put it too near the atom that it is bonded to."], "notes_on_the_results": {"notes": ["DFT reaches this structure both by itself and after a learned potential has taken the relaxation's first steps. No distortion of lower symmetry was looked for, except any that an order of spins or orbitals brings, so the crystal may be unstable against one.", "Its volume ends 5% smaller than in the measured structure from which it began. The calculation leaves out thermal and zero-point expansion.", "The strongest bonds, judged by their lengths, form separate C₁₆H₁₈O₃ groups, and the shortest contact between those is H–O at 1.84 Å. Between atoms other than H it is O–O at 2.82 Å.", "No moments survive from a start with parallel spins.", "The band gap is indirect, from a point near k = (0.5, 0.3, −0.5) to the zone-boundary point k = (0, 0, 0.5). The least direct gap lies at the zone-boundary point k = (0.5, 0, −0.5). Here k is in the reciprocal axes of the conventional cell."]}, "run_times": {"relaxation_and_ground_state": ["The learned potential PET-MAD, first guess at the structure, which DFT may not use (74 atoms): 36 s on 4 vCPUs (Intel Xeon).", "r²SCAN+rVV10 single point, 2 runs (74 atoms, 18 k-points, spin-polarised): 18 to 21 s each on 16 vCPUs (AMD EPYC).", "r²SCAN+rVV10 relaxation, 4 runs (74 atoms): from 19 s (12 k-points, 7 steps) to 35 s (60 k-points, 2 steps) on 16 vCPUs, summing to 1.8 min.", "r²SCAN+rVV10 single point with band energies, 3 runs (74 atoms, 18 k-points): from 23 s (bands at 15 k-points) to 32 s (bands at 41 k-points) on 16 vCPUs (AMD EPYC), summing to 84 s.", "Together these used 64 vCPU-minutes."]}}